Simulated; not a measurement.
{"formula": "Cs2SrCd2Te4", "space_group": "C2/m", "property": "lattice thermal conductivity", "of": {"temperature_K": 300}, "method": {"name": "the phonons' Boltzmann equation with three-phonon, four-phonon and isotope scattering, and wave-like tunnelling between branches, on forces from r²SCAN+rVV10", "program": "The DFT code, phono3py 4.13 and FourPhonon 1.3, with our own scripts for the force constants", "known_error": "In our test of r²SCAN near 300 K on 44 crystals that are bonded in three dimensions, it lay typically 13% above single crystals' measured values and 50% above polycrystals', and one in ten was off by a factor of 2."}, "notes": ["The crystal is taken as perfectly ordered, and any mixing of its elements on one kind of site, as in a solid solution, would usually lower the conductivity, and greatly if their masses differ widely.", "The conductivity is a mean over directions, for the perfect lattice as it is at 0 K, whether or not that survives to this temperature.", "The force constants were fitted to the forces in 158 randomly displaced supercells, with Born charges found by perturbation theory with r²SCAN.", "The strongest bonds set the cubic forces' share, which says little of a loosely held atom.", "The carriers' medians are weighted by the heat that each mode carries, and that of the free path needn't be the product of the other two. These medians follow whichever modes still carry the heat, so more scattering can raise them.", "Branches are counted from the lowest at each wavevector.", "The phonons' mesh has 1,050 wavevectors, and a listed mode's share of the heat is that of all its equivalent wavevectors together. The modes nearest Γ also stand for the longer waves that the mesh misses, so their shares, and those of the lowest frequencies, depend on the mesh.", "Tunnelling between branches is in the conductivity, and is left out of the shares of the heat and of the medians.", "An element's sites are numbered in the order in which the structure lists them.", "Wavevectors q are in the reciprocal axes of the conventional cell.", "The values leave out spin–orbit coupling.", "The remaining notes are on the crystal's structure and ground state.", "The gap in r²SCAN+rVV10 is typically 20 to 30% too narrow, by our tests.", "With spin–orbit coupling a gap in r²SCAN+rVV10 is usually too narrow, so it needn't be nearer the real one than the gap without."], "structure": {"cell": {"a": 17.661, "b": 4.684, "c": 8.993, "beta": 108.89}, "sites": [["Cs", "4i", 0.1274, 0, 0.5516], ["Sr", "2a", 0, 0, 0], ["Cd", "4i", 0.3302, 0, 0.0252], ["Te", "4i", 0.205, 0, 0.1768], ["Te", "4i", 0.4822, 0, 0.2443]], "relaxed_in": "r²SCAN+rVV10", "starting_structure": "a calculated one from the Alexandria database"}, "values": {"conductivity_W_per_m_K": 0.85, "conductivity_by_axis_W_per_m_K": {"a": 0.7, "b": 1.2, "c": 0.61}, "principal_conductivities_W_per_m_K": [0.61, 0.71, 1.2], "isotopically_pure_conductivity_W_per_m_K": 0.85, "conductivity_in_100_nm_grains_W_per_m_K": 0.67, "conductivity_by_axis_within_one_100_nm_grain_W_per_m_K": {"a": 0.56, "b": 0.97, "c": 0.48}, "frequency_below_which_heat_is_carried_in_100_nm_grains_cm-1": {"50%": 32, "90%": 61}, "percent_of_heat_by_the_lowest_three_branches_in_100_nm_grains": 68, "lattice_thermal_diffusivity_mm2_per_s": 0.81, "isochoric_heat_capacity_MJ_per_m3_K": 1.04, "heat_carriers": {"median_free_path_nm": 15, "median_speed_km_per_s": 1.3, "median_lifetime_ps": 12, "percent_of_heat_capacity_that_carries_half_the_heat": 1.8}, "frequency_below_which_heat_is_carried_cm-1": {"50%": 28, "90%": 56}, "percent_of_heat_by_frequency_cm-1": {"0 to 10": 5, "10 to 20": 28, "20 to 30": 22, "30 to 40": 20, "40 to 50": 11, "50 to 60": 5, "60 to 70": 3, "70 to 80": 1, "over 80": 4}, "percent_of_heat_by_branch": {"1": 24, "2": 22, "3": 28, "4": 5, "5": 4, "6": 2, "7 to 27": 15}, "modes_that_carry_the_most_heat": [{"branch": 3, "at": "q = (0, 1/15, 0)", "equivalent_wavevectors": 2, "frequency_cm-1": 13, "speed_km_per_s": 2.8, "lifetime_ps": 94, "percent_of_heat": 4.0}, {"branch": 1, "at": "q = (0, 1/15, 1/7)", "equivalent_wavevectors": 4, "frequency_cm-1": 11, "speed_km_per_s": 1.4, "lifetime_ps": 120, "percent_of_heat": 2.3}, {"branch": 3, "at": "q = (1/5, 1/15, 0)", "equivalent_wavevectors": 4, "frequency_cm-1": 17, "speed_km_per_s": 2.7, "lifetime_ps": 25, "percent_of_heat": 1.7}, {"branch": 3, "at": "q = (1/5, 0, 0)", "equivalent_wavevectors": 2, "frequency_cm-1": 11, "speed_km_per_s": 2.7, "lifetime_ps": 54, "percent_of_heat": 1.6}, {"branch": 3, "at": "q = (0, 0, 1/7)", "equivalent_wavevectors": 2, "frequency_cm-1": 14, "speed_km_per_s": 2.5, "lifetime_ps": 41, "percent_of_heat": 1.5}, {"branch": 2, "at": "q = (1/5, 1/15, 0)", "equivalent_wavevectors": 4, "frequency_cm-1": 10, "speed_km_per_s": 1.6, "lifetime_ps": 54, "percent_of_heat": 1.2}, {"branch": 2, "at": "q = (1/5, 0, −1/7)", "equivalent_wavevectors": 2, "frequency_cm-1": 9, "speed_km_per_s": 1.5, "lifetime_ps": 86, "percent_of_heat": 1.2}, {"branch": 3, "at": "q = (1/5, 2/15, 0)", "equivalent_wavevectors": 4, "frequency_cm-1": 28, "speed_km_per_s": 2.5, "lifetime_ps": 22, "percent_of_heat": 1.0}], "heat_capacity_weighted_anharmonic_linewidth_percent_of_frequency": 2.7, "cubic_forces_at_classical_thermal_displacements_percent_of_harmonic": 26, "four_phonon_percent_of_heat_carrying_phonons_scattering": 11, "tunnelling_percent_of_conductivity": 8}, "ground_state": {"method": "r²SCAN+rVV10", "program": "dft", "energy_above_hull_meV_per_atom": 0, "magnetic_order": "none"}, "notes_on_the_results": {"notes": ["The direction of the lowest principal value lies 5° from c.", "The conductivity would be 12% higher without four-phonon scattering, and 1% lower in the relaxation-time approximation.", "Our own correction for the longest sound waves, which phono3py's mesh samples poorly, gives 9% of the conductivity.", "The grains' walls are taken to scatter every phonon. The conductivity in grains includes 0.07 W/(m K) of tunnelling, which was calculated again with the walls' scattering added to the modes' widths. The values by axis within one grain include tunnelling.", "Tunnelling isn't calculated again for the mean values without four-phonon scattering and with one isotope of each element, but is held at 0.07 W/(m K).", "By the fitted force constants, the lowest optical mode at Γ is 40 cm⁻¹, with 38% of its kinetic energy on Te (21% on Te1 and 17% on Te2), 26% on Cs, 25% on Cd and 11% on Sr; and the lowest mode of the waves that double the cell, at q = (0, 0, 1/2), is 22 cm⁻¹, moving the atoms mostly along b, with 50% of its kinetic energy on Te (35% on Te1 and 15% on Te2), 33% on Cd and 10% on Cs. Under 40 cm⁻¹ the fit can be off by tens of cm⁻¹, and can hide a weak instability. A mode can be low because its atoms are heavy, so these shares needn't show which atom is held most loosely.", "A separate calculation of its harmonic spectrum, by frozen waves, found no imaginary mode at its own wavevectors."]}, "run_times": {"this_property": ["Drawing of randomly displaced supercells: 2 s on 4 vCPUs (AMD EPYC).", "r²SCAN+rVV10 single point, 162 runs: from 6 s (45 atoms, 4 k-points) to 52 s (27 atoms, 18 k-points) on 16 vCPUs, summing to 57 min.", "r²SCAN DFPT permittivity and Born charges with their ground state (9 atoms, 48 k-points, further k-points of its own for the field's response): 2.2 min on 16 vCPUs (Intel Xeon).", "phono3py and FourPhonon, phonon Boltzmann transport with three-phonon scattering and randomly sampled four-phonon processes, after a fit of force constants to given forces (9 atoms, 1,050 three-phonon q-points): 4.1 min on 16 vCPUs (Intel Xeon).", "Together these used 17 vCPU-hours."]}}